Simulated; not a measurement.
{"formula": "CrPS", "space_group": "P2_13", "property": "band gap", "method": {"name": "HSE06, without phonons or spin–orbit coupling", "program": "dft", "known_error": "In our tests on 44 magnetic insulators of 3d metals, HSE06 missed the measured gap, mostly an edge of absorption, by 0.7 eV on average, and was usually too wide."}, "notes": ["The least direct gap is taken within one spin.", "HSE06's band edges were sought on its k-mesh, at points where the ground state's bands lie at or near their edges, and where its own levels pointed to a narrower gap. So a place that symmetry doesn't fix is usually taken from those bands, and is only rough.", "HSE06 can open a false gap in a magnetic chalcogenide, pnictide or intermetallic compound of V, Cr, Fe, Co or Ni that is really a metal, or make a real gap far too wide: in one of our tests three times the measured one.", "Coordinates of k are in the reciprocal axes of the conventional cell.", "The remaining notes are on the crystal's structure and ground state.", "r²SCAN can choose the wrong magnetic order, or give one to a crystal that really has none."], "values": {"band_gap_eV": 2.21, "gap_type": "indirect", "valence_top_at": "near k = (0.43, 0, 0.41)", "conduction_bottom_at": "near k = (0.2, 0, 0)", "least_direct_gap_eV": 2.41, "least_direct_gap_at": "near k = (0.41, 0, 0.35)"}, "structure": {"cell": {"a": 5.815}, "sites": [["Cr", "4a", 0.0014, 0.0014, 0.0014], ["P", "4a", 0.6078, 0.6078, 0.6078], ["S", "4a", 0.3942, 0.3942, 0.3942]], "relaxed_in": "r²SCAN", "starting_structure": "a calculated one from the Alexandria database"}, "ground_state": {"method": "r²SCAN", "program": "dft", "energy_above_hull_meV_per_atom": 76, "band_gap_eV": 1.58, "magnetic_order": "ferromagnetic"}, "notes_on_the_results": {"notes": ["Both edges belong to the majority spin."]}, "run_times": {"this_property": ["HSE06 single point with band energies (12 atoms, 32 k-points, bands at 3 k-points, spin-polarised): 25 s on 16 vCPUs (AMD EPYC)."]}}